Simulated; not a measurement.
{"formula": "CaLa14Sc", "space_group": "P4/mmm", "property": "electric field gradients and quadrupole couplings", "method": {"name": "r²SCAN", "program": "dft", "known_error": "In our tests on 74 crystals, none a known magnet or with a U, 83 quadrupole couplings lay typically 10% from the measured ones, but small ones can be far off, and in four salts with nearly degenerate d orbitals Fe's Mössbauer splittings were mostly 1.6 to 3 times too large."}, "notes": ["The gradients are for atoms at rest. Vzz is the tensor's principal value of largest size. A coupling is the size of eQVzz/h, for the isotope's tabulated quadrupole moment Q (Stone, IAEA, INDC(NDS)-0833, 2021). A site's number counts its element's sites in the structure's order.", "The gradients are those of the magnetic state, whose order, uneven filling of the orbitals or slight distortion can give a site a gradient or an asymmetry that the structure's symmetry forbids. Where it makes a site's atoms differ, the largest is given. An NQR line leaves out the hyperfine field of that order, which would split it."], "caution": "Some of these results are doubtful; see the notes after them.", "values": {"sites": {"Ca": {"Vzz_1e21_V_per_m2": -0.41, "asymmetry": 0.0, "isotope": "43Ca", "quadrupole_coupling_size_MHz": 0.405, "highest_NQR_line_MHz": 0.087}, "La1": {"Vzz_1e21_V_per_m2": 2.8, "asymmetry": 0.0, "isotope": "139La", "quadrupole_coupling_size_MHz": 13.9, "highest_NQR_line_MHz": 2.99}, "La2": {"Vzz_1e21_V_per_m2": 2.54, "asymmetry": 0.0, "isotope": "139La", "quadrupole_coupling_size_MHz": 12.7, "highest_NQR_line_MHz": 2.71}, "La3": {"Vzz_1e21_V_per_m2": 1.39, "asymmetry": 0.36, "isotope": "139La", "quadrupole_coupling_size_MHz": 6.9, "highest_NQR_line_MHz": 1.46}, "La4": {"Vzz_1e21_V_per_m2": -6.35, "asymmetry": 0.43, "isotope": "139La", "quadrupole_coupling_size_MHz": 31.6, "highest_NQR_line_MHz": 6.65}, "La5": {"Vzz_1e21_V_per_m2": 2.6, "asymmetry": 0.89, "isotope": "139La", "quadrupole_coupling_size_MHz": 13.0, "highest_NQR_line_MHz": 2.54}, "Sc": {"Vzz_1e21_V_per_m2": -0.68, "asymmetry": 0.0, "Vzz_axis": "along c", "isotope": "45Sc", "quadrupole_coupling_size_MHz": 3.62, "highest_NQR_line_MHz": 0.776}}}, "structure": {"cell": {"a": 7.534, "c": 10.594}, "sites": [["Ca", "1a", 0, 0, 0], ["La", "1b", 0, 0, 0.5], ["La", "1d", 0.5, 0.5, 0.5], ["La", "2e", 0, 0.5, 0.5], ["La", "2f", 0, 0.5, 0], ["La", "8r", 0.2583, 0.2583, 0.2518], ["Sc", "1c", 0.5, 0.5, 0]], "relaxed_in": "r²SCAN", "starting_structure": "a calculated one from the Alexandria database"}, "ground_state": {"method": "r²SCAN", "program": "dft", "energy_above_hull_meV_per_atom": 14, "magnetic_order": "antiferromagnetic"}, "notes_on_the_results": {"notes": ["At Sc, a coarser mesh of k-points changes the gradient by 5%.", "At Ca, La1, La2, La3, La4 and La5, a coarser mesh of k-points may change the gradient by up to a quarter, or by 0.04 × 10²¹ V/m² where it is small.", "Where the asymmetry is near 1, Vzz's sign and axis say little.", "The remaining notes are on the crystal's structure and ground state.", "Only some starts reach its moments, and DFT often gives such a metal moments that the real one lacks, so this one's may not be real."]}, "run_times": {"this_property": ["r²SCAN single point with electric field gradients, 2 runs (32 atoms, spin-polarised): 3.7 min (50 k-points) and 4.9 min (100 k-points) on 16 vCPUs."]}}